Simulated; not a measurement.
{"formula": "BiSCl", "space_group": "Pnma", "property": "an insulator's band gap by Slater's half-occupation idea, a semilocal stand-in for GW", "method": {"name": "the DFT-1/2 method, starting from the crystal as relaxed in r²SCAN+rVV10", "program": "VASP 6.6.1; Quantum ESPRESSO 7.5 for the free atoms' tabulated potentials", "run_in": "PBEsol-1/2", "in_general": "Ferreira, Marques and Teles's method (2008) adds to PBEsol the change in an atom's potential on losing half an electron, cut off to give the widest gap. It is self-consistent, without spin–orbit coupling. Against Tran and Blaha's measured gaps (2017), ours average 0.3 eV too wide for 32 semiconductors (at worst 1.0), and too narrow for five wide-gap oxides (0.5), seven wide-gap halides (1.0), and copper(I) oxide and halides (0.9). Quantum ESPRESSO's atomic code gives that change in the potential, and VASP the levels. Our own scripts trim the change, add it to the PAW data, choose the shells and radii, and find the band edges.", "caveats": ["Its base functional and its rule for d shells were kept here partly because the alternatives overshot measured gaps further, and this crystal may have been among those compared."]}, "caution": "Some of these results are doubtful; see the notes after them.", "values": {"band_gap_in_PBEsol-1/2_in_eV": 2.99, "excess_of_the_least_direct_gap_over_the_band_gap_in_PBEsol-1/2_in_eV": 0.05}, "structure": {"cell": {"a": 7.815, "b": 3.99, "c": 9.898}, "sites": [["Bi", "4c", 0.1394, 0.25, 0.1342], ["S", "4c", 0.3225, 0.25, 0.451], ["Cl", "4c", 0.0175, 0.25, 0.6909]], "relaxed_in": "r²SCAN+rVV10", "starting_structure": "a measured one from the Crystallography Open Database"}, "notes_on_the_results": {"notes": ["Band gap in PBEsol-1/2, by VASP, on the structure that r²SCAN+rVV10 gave: 2.99 eV, indirect, from a point near k = (0, 0.19, 0) to Γ. At their nearest, the two edges' k-points lie 0.30 Å⁻¹ apart. The least direct gap is 3.05 eV, at Γ. Here k is in the reciprocal axes of the conventional cell.", "In plain PBEsol, the valence top's projection on the atoms' orbitals is 70% S p and 16% Bi s. Cl 3p came to hold a quarter of it once another shell had been corrected. Half an electron was taken from each of S 3p and Cl 3p.", "The radii were scanned on a coarser k-mesh, where plain PBEsol gives a gap of 1.76 eV. With S 3p's potential cut off at 1.68, 1.96 and 2.30 Å, the gap is 2.88, 3.00 and 2.85 eV, against 1.80 without it, so 1.95 Å was taken, at the peak of a curve through those. With Cl 3p's potential cut off at 1.26, 1.47 and 1.72 Å, the gap is 2.96, 3.00 and 2.96 eV, against 2.66 without it, so 1.47 Å was taken.", "With the correction, Bi 6s holds 20% of the top on that mesh, short of the quarter from which a shell is corrected. Correcting it too would give 3.11 eV there, in place of 3.00. That threshold is only a convention, and a like crystal may fall on its other side.", "With the correction, the projection is 64% S p and 20% Bi s at the valence top, and 71% Bi p at the conduction bottom. The tin and lead chalcogenides that we tested have such a top too, and their gaps came out too wide by about 0.6 eV or more, partly for want of spin–orbit coupling.", "Band gap in r²SCAN+rVV10 itself, by our DFT code in the ground state: 2.13 eV, indirect, from a point near k = (0, 0.19, 0) to Γ."], "on_the_method": {"caveats": ["With the correction, the projection is 64% S p and 20% Bi s at the valence top, and 71% Bi p at the conduction bottom. The tin and lead chalcogenides that we tested have such a top too, and their gaps came out too wide by about 0.6 eV or more, partly for want of spin–orbit coupling."]}}, "run_times": {"this_calculation": ["VASP, PBEsol-1/2 ground state and band-edge search, with the coarser runs that choose the correction (12 atoms, 36 k-points): 15 min on 16 vCPUs (Intel Xeon)."]}}